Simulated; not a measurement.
{"formula": "NaAcCd2O4", "space_group": "I4/mmm", "property": "Bader charges", "method": {"name": "r²SCAN, with Bader's analysis of the density", "program": "our DFT code", "known_error": "In our tests on over 100 crystals, our DFT code's and VASP's mean charges of an element differed by 0.01 e in the median, and by about 0.3 e at most, in perchlorates, where our DFT code's match a calculation with all the electrons."}, "notes": ["Sites are numbered by element in the order of the structure's list, and are given only where an element's atoms differ by 0.05 e or more.", "A Bader charge is not an oxidation state: in a salt it's usually smaller, and in an alloy it also counts how the atoms share the space.", "Our own script averages the atoms' charges, and gives any maximum of the density on a bond between two like atoms of a non-metal or metalloid to those atoms.", "The values leave out spin–orbit coupling.", "The remaining notes are on the crystal's structure and ground state.", "The gap of an oxide of Zn, Cd, In or tetravalent Sn in r²SCAN is often half the real one.", "With spin–orbit coupling a gap in r²SCAN is usually too narrow, so it needn't be nearer the real one than the gap without."], "values": {"mean_charges_e": {"Na": 0.86, "Cd": 1.18, "Ac": 2.18, "O": -1.35}, "charges_of_unlike_sites_e": {"O1": -1.39, "O2": -1.31}, "mean_basin_volumes_Å3": {"Na": 7.7, "Cd": 15.6, "Ac": 20.2, "O": 14.5}}, "structure": {"cell": {"a": 4.901, "c": 9.762}, "sites": [["Na", "2a", 0, 0, 0], ["Cd", "4d", 0, 0.5, 0.25], ["Ac", "2b", 0, 0, 0.5], ["O", "4c", 0, 0.5, 0], ["O", "4e", 0, 0, 0.2429]], "relaxed_in": "r²SCAN", "starting_structure": "a calculated one from the Alexandria database"}, "ground_state": {"method": "r²SCAN", "program": "our DFT code", "energy_above_hull_meV_per_atom": 61, "magnetic_order": "none"}, "run_times": {"this_property": ["Our DFT code, r²SCAN single point with Bader charges (8 atoms, 400 k-points): 15 s on 4 vCPUs (Intel Xeon)."]}}